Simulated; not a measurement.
{"formula": "Ca3NiGe3", "space_group": "C2/m", "property": "orbital make-up of the electronic states", "method": {"name": "r²SCAN, with Löwdin's projections of the states", "program": "our DFT code", "known_error": "In our tests on 61 crystals, our DFT code and VASP agreed within 0.05 eV on a centre and 1 point on a share nine times in ten, but another choice of orbitals often changes a share by 10 to 60% of itself, and typically moves a centre by 0.1 eV, or by 0.3 for an early metal's d and 0.7 for a metal's p."}, "notes": ["Our DFT code projects the states on free atoms' orbitals, made orthogonal by Löwdin's method, and our own script averages over energy, so counts and shares are approximate.", "A shell's centre is the mean energy of the middle 80% of its filled states, over all its element's atoms, and its marks are the means around their 10% and 90% points. Its count includes its share of the bonds, so a formally empty shell has one too.", "Energies are from the Fermi level, and states are counted down to −12 eV, or −17 for Ge 4s and Ge 4p. A shell may have gaps between its marks, so its centre is a mean and needn't be a level. Weight in a distant band can pull a mark far out, and the centre too.", "Densities of states are of both spins, and are converged to about 5%, except beside narrow peaks and in dips. Those at the Fermi level are averaged over about 0.1 eV, so beside a steep edge they take in its tail.", "The rest of the states lies in shells that aren't named, such as most elements' outer s, or in no orbital, as between the atoms. Most metals' empty p shells aren't projected on, so their neighbours' counts and shares take in part of that weight.", "The empty d shell of Ca is projected on for the shares, and not for the counts.", "The d shell of Ca is wide enough to take in part of the neighbours' states, so its weight at the Fermi level can be too high."], "structure": {"cell": {"a": 10.674, "b": 4.344, "c": 14.026, "beta": 110.76}, "sites": [["Ca", "4i", 0.0296, 0, 0.3845], ["Ca", "4i", 0.0995, 0, 0.9198], ["Ca", "4i", 0.2452, 0, 0.2328], ["Ni", "4i", 0.2548, 0, 0.598], ["Ge", "4i", 0.3501, 0, 0.4586], ["Ge", "4i", 0.3908, 0, 0.9222], ["Ge", "4i", 0.4534, 0, 0.7596]], "relaxed_in": "r²SCAN", "starting_structure": "a calculated one from the Alexandria database"}, "values": {"filled_shells": {"Ni 3d": {"electrons_per_atom": 8.9, "centre_eV": -1.75, "lower_mark_eV": -2.8, "upper_mark_eV": -0.8}, "Ge 4s": {"electrons_per_atom": 1.6, "centre_eV": -8.43, "lower_mark_eV": -10.3, "upper_mark_eV": -4.7}, "Ge 4p": {"electrons_per_atom": 3.6, "centre_eV": -2.34, "lower_mark_eV": -4.9, "upper_mark_eV": -0.6}}, "states_at_the_fermi_level_per_eV_per_atom": 0.35, "mean_states_per_eV_per_atom_in_ranges_from_the_fermi_level": {"−1.5 to 0 eV": 0.68, "−0.3 to 0 eV": 0.35, "0 to 0.3 eV": 0.38, "0 to 1.5 eV": 0.4}, "shares_at_the_fermi_level_percent": {"Ge 4p": 39, "Ca 3d": 27, "Ni 3d": 25, "Ge 4s": 2, "the rest": 6}, "states_at_the_fermi_level_per_eV_per_atom_of_its_element": {"Ca 3d": 0.23, "Ni 3d": 0.63, "Ge 4s": 0.018, "Ge 4p": 0.32}}, "ground_state": {"method": "r²SCAN", "program": "our DFT code", "energy_above_hull_meV_per_atom": 9, "magnetic_order": "none"}, "notes_on_the_results": {"notes": ["Within 1.5 eV of the Fermi level the density of states, per eV and atom and averaged over about 0.1 eV, is highest (1.49) at the lower end of that range. Within 1.5 eV of the Fermi level it is lowest (0.27) at +0.55 eV."]}, "run_times": {"this_property": ["Our DFT code, r²SCAN single point with density of states, 2 runs (14 atoms, 9×9×9 k-mesh, 17×17×17 k-mesh for the density of states): 4.3 to 4.4 min each on 16 vCPUs (AMD EPYC).", "Of these, the runs added for the analysis of the shells (methods run: r²SCAN) used 71 vCPU-minutes.", "Of these, the runs added for the analysis of the Fermi level (methods run: r²SCAN) used 68 vCPU-minutes.", "A calculation may also rest on runs that weren't added for it."]}}